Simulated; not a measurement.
{"fragment": "AlI4", "formula": "AlI4", "face": "D0₂₃-ZrAl₃(110)", "about": "Part of a network of reactions for the thermal atomic layer deposition of ZrAl3 on itself. The slab was cut from the crystal at rev-vdW-DF2's lattice (a = 4.007, c = 17.296 Å), and is 8.6 Å thick, with its lowest 57% of atoms held and Al outermost. In rev-vdW-DF2 it had the lowest surface energy of 26 endings of 5 low-index faces that aren't polar, each in its smallest cell, at chemical potentials midway between those of the film's equilibria with its two neighbouring solids. In rev-vdW-DF2's tests of this slab with Cl, CO and an adatom, a finer k-mesh than the energies' moved an energy of adsorption by up to 0.03 eV (1.9%), a wider cell (where the site was the same) by 0.01 eV (0.7%), and more held layers by 0.05 eV (3.6%), where the percentages are of those energies' mean size. The film is taken to be this form of the crystal, though it may grow in another, or be amorphous.", "method": "Plane-wave PAW DFT. rev-vdW-DF2 made the structures and vibrations, from starts that learned potentials proposed, and r²SCAN+rVV10, optB88-vdW and RPBE are single points on those structures. optB88-vdW is close kin to rev-vdW-DF2, so their agreement shows little, and RPBE has no dispersion, so it binds large fragments too weakly. A star marks what is adsorbed. Each fragment is alone in its cell on a clean face, where a film that grows is crowded and rough. Energies are electronic, with no zero-point energy unless they say so. The slab is Al66Zr18, with its lowest 48 atoms held, in a cell of 1.47 nm² by 27.5 Å, with a dipole correction. Its k-mesh is 2×2 shifted for structures and 3×3 shifted for energies, which are extrapolated from a Gaussian smearing of 0.2 eV. Each energy had a search for lower electronic states. rev-vdW-DF2's also tested for a magnet, and the other methods have spin only where it found one. Free molecules and solids were relaxed in rev-vdW-DF2 too, in cells and meshes of their own, and each method has one cutoff for them and the slab. Atoms count as bonded within 1.22 times the sum of their covalent radii plus 0.1 Å, and hollows of different stacking aren't told apart. Wavenumbers are with the slab held still, so by the reduced mass the stretch of a bond to one of its atoms is too low, by up to about half where that atom is much the lighter.", "search": "The learned potential PET-MAD relaxed 112 starts, which were made by docking it at random sites. It then tried 96 changes to the lowest. Another learned potential relaxed 144 more starts. DFT relaxed 5 of the proposed structures.", "known_errors": ["Against 9 binding energies of H, O and small molecules on Ru, Rh and Ir, derived from measurements, the mean absolute error was 0.33 eV (29% of the mean size) in rev-vdW-DF2, 0.49 (43%) in r²SCAN+rVV10, 0.33 (29%) in optB88-vdW and 0.29 (25%) in RPBE. In rev-vdW-DF2, all of them were too strong. RPBE's error is mostly that of NH₃ and two alkanes, which it binds too weakly or not at all. In rev-vdW-DF2, 7 differences between them of over 0.2 eV (0.61 on average) were 25% off, and 100% had the right sign. So rev-vdW-DF2 missed our pass mark (0.2 eV and 25%, with differences under 50% off and 85% right in sign). Trends between faces are barely tested. No measured case had a halogen, a precursor or a large ligand, or was on Mo or a compound.", "In all 26 whole reactions that were checked against tabulated enthalpies (of metal halides, carbonyls and RuO₄), all four methods put the way from the gaseous precursor to the film too far uphill, by a mean 1.6 to 1.9 eV a molecule (47% to 57% of the mean size). Their spread doesn't show this error, and how it's shared among the steps is unknown.", "A random 75 early fragments were searched again, about three times as hard and from another seed. In rev-vdW-DF2 that found a state over 0.1 eV lower (3% of a mean formation energy) in 6 of them, by at most 0.8 eV. The larger ones among them had had about 50 to 65 starts on PET-MAD, where later ones have 112."], "first_starts_that_became_something_else_on_PET-MAD": {"AlI3* + I*": 41, "AlI2* + 2 I*": 40}, "formation_energy_eV": {"reaction": "Al(solid) + 4 HI(g) → AlI4* + 2 H2(g)", "rev-vdW-DF2": -5.91, "r²SCAN+rVV10": -6.17, "optB88-vdW": -6.29, "RPBE": -4.7, "range": "1.59 eV, 28% of their mean size (0.38 eV without RPBE)", "signs": "agree"}, "in_rev-vdW-DF2": {"bonded": "I to 1 Al (×3)", "bonds_to_the_slab_Å": {"I2–Al(s)": [2.96], "I3–Al(s)": [2.88], "I4–Al(s)": [3.01]}, "own_bonds_Å": {"Al1–I2": 2.6, "Al1–I3": 2.62, "Al1–I4": 2.6, "Al1–I5": 2.5}, "bader_charge_e": -0.77, "bader_charges_e": {"Al1": 2.05, "I2": -0.71, "I3": -0.71, "I4": -0.71, "I5": -0.68}, "work_function_eV": {"clean": 4.21, "with_it": 4.62}, "largest_move_of_a_slab_atom_Å": 0.11, "wavenumbers_cm-1": "13 14 19 28 31 47 57 61 75 78 82 129 278 300 365", "poses_and_their_eV_above_it_on_the_structures_mesh": [["I to 1 Al (×3)", 0.0], ["I to 1 Al (×2); I to 2 Al", 0.09]], "structure_Å": "Al1 0.00 0.00 3.70; I2 1.03 2.23 2.84; I3 -2.46 0.09 2.79; I4 1.16 -2.13 2.78; I5 0.00 -0.07 6.19; Al(s) 0.10 2.60 0.05; Al(s) -1.89 0.62 0.01; Al(s) 1.14 -2.37 -0.22"}, "doubts": ["Some of these results are doubtful; see the notes after them."], "notes_on_the_results": {"doubts": ["In DFT 1 of its 5 starts didn't stay whole, and the lowest of those became AlI3* + I*, so this minimum may be a high and short-lived one, whose energy is no guide to how strongly the face binds it."]}, "run_times": ["a search for a fragment's poses with the learned potential PET-MAD (89 atoms): 479 s on 16 vCPUs (AMD EPYC).", "relaxations with a learned potential, and not DFT (89 atoms): 24 s on one shared H100.", "rev-vdW-DF2 relaxation of a slab, 6 runs (84 to 89 atoms): 34 to 145 s each on 16 vCPUs (AMD EPYC, Intel Xeon).", "rev-vdW-DF2 single point on a slab, with a search for lower electronic states, 4 runs (84 to 89 atoms): 20 to 343 s each on 16 vCPUs (AMD EPYC, Intel Xeon).", "r²SCAN+rVV10 single point on a slab, with a search for lower electronic states, 2 runs (84 to 89 atoms): 112 to 172 s each on 16 vCPUs (AMD EPYC).", "optB88-vdW single point on a slab, with a search for lower electronic states, 2 runs (84 to 89 atoms): 65 to 71 s each on 16 vCPUs (AMD EPYC).", "RPBE single point on a slab, with a search for lower electronic states, 2 runs (84 to 89 atoms): 30 to 58 s each on 16 vCPUs (AMD EPYC, Intel Xeon).", "rev-vdW-DF2 force constants of an adsorbate by finite differences in the DFT code (89 atoms): 309 s on 16 vCPUs (AMD EPYC)."]}